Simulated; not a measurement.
{"formula": "C11H20N2O3", "space_group": "P1", "property": "electric field gradients and quadrupole couplings", "method": {"name": "r²SCAN+rVV10", "program": "dft", "known_error": "In our tests on 74 crystals, 83 quadrupole couplings of various elements lay typically 10% from the measured ones, and within 25% four times in five, though small ones can be far off."}, "notes": ["The gradients are for atoms at rest. Vzz is the tensor's principal value of largest size. A coupling is the size of eQVzz/h, for the isotope's tabulated quadrupole moment Q (Stone, IAEA, INDC(NDS)-0833, 2021). A site's number counts its element's sites in the structure's order.", "Our tests had no ²H, and no ¹⁴N in a molecule. Where water or a CH₃, NH₃ or NH₄ group turns, a measured coupling is an average, and can be far smaller.", "The remaining notes are on the crystal's structure and ground state.", "In a crystal of molecules, the gap in r²SCAN+rVV10 was typically 35 to 45% narrower than by G₀W₀ in our tests."], "caution": "Some of these results are doubtful; see the notes after them.", "structure": {"cell": {"a": 5.873, "b": 6.863, "c": 7.67, "alpha": 89.38, "beta": 98.74, "gamma": 107.97}, "sites": [["C", "1a", 0, 0, 0], ["C", "1a", 0.015, 0.848, 0.8643], ["C", "1a", 0.0537, 0.6678, 0.4796], ["C", "1a", 0.1666, 0.3528, 0.1381], ["C", "1a", 0.2257, 0.1875, 0.0395], ["C", "1a", 0.4376, 0.132, 0.1448], ["C", "1a", 0.5506, 0.4189, 0.6029], ["C", "1a", 0.6395, 0.2324, 0.6459], ["C", "1a", 0.7238, 0.8307, 0.4069], ["C", "1a", 0.7984, 0.6557, 0.8395], ["C", "1a", 0.8771, 0.7547, 0.5523], ["H", "1a", 0.0153, 0.3943, 0.064], ["H", "1a", 0.1165, 0.2991, 0.2663], ["H", "1a", 0.1783, 0.6311, 0.5855], ["H", "1a", 0.1565, 0.7785, 0.3948], ["H", "1a", 0.1782, 0.8013, 0.8992], ["H", "1a", 0.1946, 0.9959, 0.6597], ["H", "1a", 0.2793, 0.2503, 0.9147], ["H", "1a", 0.3235, 0.4909, 0.1615], ["H", "1a", 0.3958, 0.0808, 0.2754], ["H", "1a", 0.3865, 0.4002, 0.6605], ["H", "1a", 0.4798, 0.0094, 0.0796], ["H", "1a", 0.5017, 0.4198, 0.4597], ["H", "1a", 0.6009, 0.2647, 0.1621], ["H", "1a", 0.5781, 0.8664, 0.4585], ["H", "1a", 0.6519, 0.7176, 0.2974], ["H", "1a", 0.8365, 0.9704, 0.3555], ["H", "1a", 0.8404, 0.0481, 0.9545], ["H", "1a", 0.9312, 0.0488, 0.6744], ["H", "1a", 0.9669, 0.9156, 0.1201], ["H", "1a", 0.9533, 0.5279, 0.4012], ["O", "1a", 0.4797, 0.0626, 0.6543], ["O", "1a", 0.7045, 0.5562, 0.9573], ["O", "1a", 0.8628, 0.2598, 0.6634], ["N", "1a", 0.0139, 0.9296, 0.6835], ["N", "1a", 0.7287, 0.6119, 0.6647]], "relaxed_in": "r²SCAN+rVV10", "starting_structure": "a measured one from the Crystallography Open Database"}, "values": {"sites": {"C1": {"Vzz_1e21_V_per_m2": 1.07, "asymmetry": 0.43}, "C2": {"Vzz_1e21_V_per_m2": 3.35, "asymmetry": 0.11}, "C3": {"Vzz_1e21_V_per_m2": 0.9, "asymmetry": 0.12}, "C4": {"Vzz_1e21_V_per_m2": -0.56, "asymmetry": 0.76}, "C5": {"Vzz_1e21_V_per_m2": -0.65, "asymmetry": 0.63}, "C6": {"Vzz_1e21_V_per_m2": 0.42, "asymmetry": 0.83}, "C7": {"Vzz_1e21_V_per_m2": 3.0, "asymmetry": 0.2}, "C8": {"Vzz_1e21_V_per_m2": 3.75, "asymmetry": 0.18}, "C9": {"Vzz_1e21_V_per_m2": 1.04, "asymmetry": 0.73}, "C10": {"Vzz_1e21_V_per_m2": 3.27, "asymmetry": 0.52}, "C11": {"Vzz_1e21_V_per_m2": -3.17, "asymmetry": 0.93}, "H1": {"Vzz_1e21_V_per_m2": 2.73, "asymmetry": 0.01, "isotope": "2H", "quadrupole_coupling_size_MHz": 0.188, "highest_NQR_line_MHz": 0.142}, "H2": {"Vzz_1e21_V_per_m2": 2.76, "asymmetry": 0.03, "isotope": "2H", "quadrupole_coupling_size_MHz": 0.191, "highest_NQR_line_MHz": 0.144}, "H3": {"Vzz_1e21_V_per_m2": 2.83, "asymmetry": 0.06, "isotope": "2H", "quadrupole_coupling_size_MHz": 0.195, "highest_NQR_line_MHz": 0.149}, "H4": {"Vzz_1e21_V_per_m2": 2.8, "asymmetry": 0.04, "isotope": "2H", "quadrupole_coupling_size_MHz": 0.194, "highest_NQR_line_MHz": 0.147}, "H5": {"Vzz_1e21_V_per_m2": 2.62, "asymmetry": 0.05, "isotope": "2H", "quadrupole_coupling_size_MHz": 0.181, "highest_NQR_line_MHz": 0.138}, "H6": {"Vzz_1e21_V_per_m2": 1.79, "asymmetry": 0.04, "isotope": "2H", "quadrupole_coupling_size_MHz": 0.124, "highest_NQR_line_MHz": 0.094}, "H7": {"Vzz_1e21_V_per_m2": 2.72, "asymmetry": 0.02, "isotope": "2H", "quadrupole_coupling_size_MHz": 0.188, "highest_NQR_line_MHz": 0.142}, "H8": {"Vzz_1e21_V_per_m2": 2.83, "asymmetry": 0.01, "isotope": "2H", "quadrupole_coupling_size_MHz": 0.195, "highest_NQR_line_MHz": 0.147}, "H9": {"Vzz_1e21_V_per_m2": 2.76, "asymmetry": 0.02, "isotope": "2H", "quadrupole_coupling_size_MHz": 0.191, "highest_NQR_line_MHz": 0.144}, "H10": {"Vzz_1e21_V_per_m2": 2.69, "asymmetry": 0.08, "isotope": "2H", "quadrupole_coupling_size_MHz": 0.186, "highest_NQR_line_MHz": 0.143}, "H11": {"Vzz_1e21_V_per_m2": 2.81, "asymmetry": 0.03, "isotope": "2H", "quadrupole_coupling_size_MHz": 0.194, "highest_NQR_line_MHz": 0.147}, "H12": {"Vzz_1e21_V_per_m2": 2.72, "asymmetry": 0.08, "isotope": "2H", "quadrupole_coupling_size_MHz": 0.188, "highest_NQR_line_MHz": 0.144}, "H13": {"Vzz_1e21_V_per_m2": 2.79, "asymmetry": 0.02, "isotope": "2H", "quadrupole_coupling_size_MHz": 0.193, "highest_NQR_line_MHz": 0.145}, "H14": {"Vzz_1e21_V_per_m2": 2.71, "asymmetry": 0.03, "isotope": "2H", "quadrupole_coupling_size_MHz": 0.187, "highest_NQR_line_MHz": 0.142}, "H15": {"Vzz_1e21_V_per_m2": 2.77, "asymmetry": 0.04, "isotope": "2H", "quadrupole_coupling_size_MHz": 0.192, "highest_NQR_line_MHz": 0.145}, "H16": {"Vzz_1e21_V_per_m2": 2.8, "asymmetry": 0.04, "isotope": "2H", "quadrupole_coupling_size_MHz": 0.193, "highest_NQR_line_MHz": 0.147}, "H17": {"Vzz_1e21_V_per_m2": 2.67, "asymmetry": 0.04, "isotope": "2H", "quadrupole_coupling_size_MHz": 0.185, "highest_NQR_line_MHz": 0.141}, "H18": {"Vzz_1e21_V_per_m2": 1.63, "asymmetry": 0.09, "isotope": "2H", "quadrupole_coupling_size_MHz": 0.113, "highest_NQR_line_MHz": 0.087}, "H19": {"Vzz_1e21_V_per_m2": 2.75, "asymmetry": 0.03, "isotope": "2H", "quadrupole_coupling_size_MHz": 0.19, "highest_NQR_line_MHz": 0.144}, "H20": {"Vzz_1e21_V_per_m2": 2.82, "asymmetry": 0.05, "isotope": "2H", "quadrupole_coupling_size_MHz": 0.195, "highest_NQR_line_MHz": 0.149}, "O1": {"Vzz_1e21_V_per_m2": -12.2, "asymmetry": 0.64, "isotope": "17O", "quadrupole_coupling_size_MHz": 7.56, "highest_NQR_line_MHz": 2.12}, "O2": {"Vzz_1e21_V_per_m2": -14.1, "asymmetry": 0.25, "isotope": "17O", "quadrupole_coupling_size_MHz": 8.73, "highest_NQR_line_MHz": 2.59}, "O3": {"Vzz_1e21_V_per_m2": -12.2, "asymmetry": 0.52, "isotope": "17O", "quadrupole_coupling_size_MHz": 7.54, "highest_NQR_line_MHz": 2.16}, "N1": {"Vzz_1e21_V_per_m2": -3.93, "asymmetry": 0.85, "Vzz_axis": "at 36° to the line to its nearest atom, an H", "isotope": "14N", "quadrupole_coupling_size_MHz": 1.94, "highest_NQR_line_MHz": 1.87}, "N2": {"Vzz_1e21_V_per_m2": -8.97, "asymmetry": 0.16, "Vzz_axis": "at 85° to its shortest bond (to C)", "isotope": "14N", "quadrupole_coupling_size_MHz": 4.43, "highest_NQR_line_MHz": 3.51}}}, "ground_state": {"method": "r²SCAN+rVV10", "program": "dft", "energy_above_hull_meV_per_atom": 101, "magnetic_order": "none"}, "notes_on_the_results": {"notes": ["By Löwdin's projections, N1's p orbital along the axis of Vzz holds 1.46 electrons, and the two across it 1.26 each on average; N2's p orbital along the axis of Vzz holds 1.59 electrons, and the two across it 1.18 each on average. These counts move charge from anions to cations, so they compare only between sites with like neighbours, and to about 0.03 electron. In our tests such counts followed large changes of a gradient, but not always those of about 10%.", "Where the asymmetry is near 1, Vzz's sign and axis say little.", "The remaining notes are on the crystal's structure and ground state.", "Its volume ends 7% smaller than in the measured structure from which it began. The calculation leaves out thermal and zero-point expansion."]}, "run_times": {"this_property": ["r²SCAN+rVV10 single point with electric field gradients (36 atoms, 160 k-points): 22 s on 16 vCPUs (AMD EPYC).", "r²SCAN+rVV10 single point (36 atoms, 160 k-points): 32 s on 16 vCPUs (AMD EPYC).", "Together these used 14 vCPU-minutes."]}}